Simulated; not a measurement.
{"formula": "Cu2ZnGeTe3S", "space_group": "Cm", "property": "lattice thermal conductivity", "of": {"temperature_K": 600}, "method": {"name": "the phonons' Boltzmann equation with three-phonon, four-phonon and isotope scattering but none by electrons, and wave-like tunnelling between branches, on forces from r²SCAN+rVV10", "program": "The DFT code, phono3py 4.13 and FourPhonon 1.3, with our own scripts for the force constants", "known_error": "In our tests near 300 K, some in PBEsol, crystals that were too anharmonic for this method or had imaginary modes came out at 0.3 to 4 times the measured value."}, "notes": ["Te and S are ordered here on sites with like surroundings, over which a real sample may mix them at random. The conductivity is the ordered model's. Scattering by disorder is left out, so the disordered alloy's may be several times lower, above all where it mixes unlike masses.", "An element's sites are numbered in the order in which the structure lists them.", "The supercells' electrons are smeared by 0.2 eV, which weakens any anomaly that comes from the Fermi surface.", "Wavevectors q are in the reciprocal axes of the conventional cell.", "The values leave out spin–orbit coupling.", "The remaining notes are on the crystal's structure and ground state.", "r²SCAN+rVV10 puts Cu's and Ag's filled d levels too high, so such a compound's gap is typically 0.6 to 1.1 eV too narrow, and can close."], "caution": "Some of these results are doubtful; see the notes after them.", "structure": {"cell": {"a": 8.185, "b": 8.263, "c": 7.051, "beta": 124.96}, "sites": [["Cu", "4b", 0, 0.2235, 0], ["Zn", "2a", 0.4655, 0, 0.4591], ["Ge", "2a", 0.0059, 0, 0.4673], ["Te", "2a", 0.613, 0, 0.2034], ["Te", "4b", 0.1221, 0.2503, 0.7407], ["S", "2a", 0.112, 0, 0.2246]], "relaxed_in": "r²SCAN+rVV10", "starting_structure": "a calculated one from the Open Quantum Materials Database"}, "values": {"conductivity_W_per_m_K": null}, "ground_state": {"method": "r²SCAN+rVV10", "program": "dft", "energy_above_hull_meV_per_atom": 61, "magnetic_order": "none"}, "notes_on_the_results": {"notes": ["The conductivity isn't settled, since in displacements as large as thermal motion's at 600 K the cubic forces are 31.0% of the harmonic ones, and we trust force constants of the lattice at rest only up to 30%. Its phonons' widths are on average 4.1% of their frequencies. The fitted force constants give no imaginary phonon.", "The solution itself came to 3.16 W/(m K), as a mean over directions. That and the figures below may be far off, and count as no values. In our tests, crystals that were too anharmonic mostly came out at 0.4 to 0.9 times their measured conductivities, but CuI at 4 times. The force constants were fitted to the forces in 178 randomly displaced supercells, without the long-range forces of Born charges, which need a gap.", "By direction, the solution came to 3.29 W/(m K) along a, 3.29 along b and 3.04 along c, and its principal values are 2.88, 3.29 and 3.29. The lowest lies 3° from the normal to a and b.", "In r²SCAN+rVV10 the crystal has no gap, or one of under 0.1 eV. Heat that electrons carry, which is most of a good metal's, is left out, and so is their scattering of phonons. In our test, InAs, InSb and black phosphorus, whose calculated gaps are under 0.1 eV, came within 13% of their measured conductivities. Cu, TiC and θ-TaN came within 15% of the lattice's part in published calculations that have that scattering, but W was 4 times as high. Al was about 2 to 3.5 times as high as published even without it. TiN, HfN, TaC and NbC, which were checked for their high values, were 4 to 9 times as high as published lattice parts.", "The heat capacity is 1.67 MJ/(m³ K). In displacements as large as classical thermal motion's, the cubic forces are 31% of the harmonic ones. The strongest bonds set that figure, which says little of a loosely held atom. Over all the modes, most of which carry little heat, the phonons' widths are on average 4.1% of their frequencies, and would be 1.7% without four-phonon scattering. Four-phonon collisions make 22% of the scattering of those that carry the heat.", "Half of the heat is carried by phonons below 33 cm⁻¹, and nine tenths below 71, in a spectrum that reaches 317 and whose widest gap runs from 227 to 282. Half is carried by free paths of over 60 nm, in modes that hold 0.61% of the heat capacity. Half is carried by phonons that are faster than 2.1 km/s, and half by those that live longer than 22 ps. These medians follow whichever modes still carry the heat, so more scattering can raise them.", "By frequency, 21% of the heat is carried below 20 cm⁻¹, and from there, in steps of 10 cm⁻¹, the shares are 24, 15, 18, 7, 4, 4 and 2%, with 4% above 90. By branch, counted from the lowest at each wavevector, the first 6 carry 31, 28, 25, 2, 3 and 3%, and the other 18 together 9%.", "These are the 8 modes with the largest shares of the heat on this mesh of 1,458 wavevectors, each with its number of equivalent wavevectors, its frequency, speed and lifetime, and their joint share: branch 3 at q = (0, 1/9, 0), ×2, 19 cm⁻¹, 4.2 km/s, 87 ps, 2.3%; branch 3 at q = (1/9, 1/9, −1/9), ×4, 29 cm⁻¹, 4.0 km/s, 44 ps, 2.1%; branch 3 at q = (1/9, 1/9, 0), ×4, 29 cm⁻¹, 4.0 km/s, 44 ps, 2.1%; branch 3 at q = (0, 1/9, 1/9), ×4, 33 cm⁻¹, 4.2 km/s, 35 ps, 1.9%; branch 1 at q = (1/9, 1/9, 0), ×4, 14 cm⁻¹, 2.5 km/s, 100 ps, 1.8%; branch 3 at q = (1/9, 0, 0), ×2, 24 cm⁻¹, 4.3 km/s, 53 ps, 1.8%; branch 3 at q = (0, 0, 1/9), ×2, 25 cm⁻¹, 3.8 km/s, 64 ps, 1.7%; branch 2 at q = (1/9, 0, −1/9), ×2, 12 cm⁻¹, 2.1 km/s, 200 ps, 1.7%. The modes nearest Γ also stand for the longer waves that the mesh misses, so their shares, and those of the lowest frequencies, depend on the mesh. The four-phonon rates are sampled at random, so the lifetime and share of a mode that is scattered mostly that way can be far off.", "It would be 31% higher without four-phonon scattering, 1% higher with one isotope of each element, and 1% lower by relaxation times, which treat every collision as resisting the flow. Tunnelling between modes gives 4% of it, or 0.12 W/(m K), which is left out of the shares of the heat above. Our own correction for the longest sound waves, which phono3py's mesh samples poorly, gives 13% of the conductivity. In grains of 100 nm, whose walls scatter every phonon, it is 1.92 W/(m K), or 61% as much. That includes 0.12 W/(m K) of tunnelling, which was calculated again with the walls' scattering added to the modes' widths. Of the heat in those grains, tunnelling aside, half is carried below 43 cm⁻¹ and nine tenths below 81, and the lowest three branches carry 74%. With tunnelling, the conductivity within such a grain is 2.09 W/(m K) along a, 2.03 along b and 1.79 along c. Tunnelling isn't calculated again for the mean values without four-phonon scattering and with one isotope of each element, but is held at 0.12 W/(m K).", "By the fitted force constants, the lowest optical mode at Γ is 58 cm⁻¹, moving the atoms mostly along a, with 46% of its kinetic energy on Te (23% on Te2 and 23% on Te1), 20% on Zn and 20% on Cu; and the lowest mode of the waves that double the cell, at q = (1, 0, 1/2), is 38 cm⁻¹, moving the atoms mostly along a, with 61% of its kinetic energy on Te (61% on Te2) and 39% on Cu. Under 40 cm⁻¹ the fit can be off by tens of cm⁻¹, and can hide a weak instability. A mode can be low because its atoms are heavy, so these shares needn't show which atom is held most loosely.", "At 600 K its phonons are strongly damped. Heat then also shifts their frequencies, which is left out, and can change the value by a third or more.", "A separate calculation of its harmonic spectrum, by frozen waves, found no imaginary mode at its own wavevectors."]}, "run_times": {"this_property": ["Drawing of randomly displaced supercells: 2 s on 4 vCPUs (AMD EPYC).", "r²SCAN+rVV10 single point, 182 runs: from 14 s (24 atoms, 32 k-points) to 54 s (40 atoms, 60 k-points) on 16 vCPUs, summing to 74 min.", "phono3py and FourPhonon, phonon Boltzmann transport with three-phonon scattering and randomly sampled four-phonon processes, after a fit of force constants to given forces (8 atoms, 1,458 three-phonon q-points): 4.4 min on 16 vCPUs (Intel Xeon).", "Together these used 21 vCPU-hours."]}}